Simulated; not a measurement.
{"film": "Mo", "face": "Mo(111)", "precursor": "Mo(N(CH3)2)4", "co_reactants": ["N2H4"], "about": "A calculated cycle of thermal atomic layer deposition (ALD), in growth on one face of the film itself, so it says nothing of nucleation on another material. Its values are calculated, and use a measurement only where they say so. The precursor and the process may never have been tried, and volatility wasn't calculated. * marks an adsorbed species, (g) a gas and (s) a solid. Formulas show which atoms are joined, and no multiple bonds.", "caveat": "In rev-vdW-DF2's tests of this slab with Cl, CO and an adatom, a finer k-mesh than the energies' moved an energy of adsorption by up to 0.03 eV (1.5%), a wider cell (where the site was the same) by 0.010 eV (0.6%), and more held layers by 0.06 eV (3.7%), where the percentages are of those energies' mean size.", "series": ["Thermal ALD on Mo(111) with N2H4, in which the metal's precursor changes", "Thermal ALD on Mo(111) from Mo(N(CH3)2)4, in which the co-reactant changes", "Thermal ALD from Mo(N(CH3)2)4 and N2H4, in which the film or its face changes"], "conditions": "Mo(N(CH3)2)4 at 10 Pa for 2 s, then N2H4 at 100 Pa for 10 s, each followed by 5 s in vacuum.", "method": {"slab": "The slab was cut from the crystal at rev-vdW-DF2's lattice (a = 3.149 Å), and is 9.7 Å thick, with its lowest 50% of atoms held. In rev-vdW-DF2 its surface energy is 8% above that of the lowest face that was tried, (110).", "dft": "Plane-wave PAW DFT in our DFT code. Each adsorbed fragment and each step was calculated alone on a slab about 11 to 14 Å wide. Learned potentials proposed poses and paths, and rev-vdW-DF2 gave the structures and the adsorbates' harmonic vibrations. r²SCAN+rVV10, optB88-vdW and RPBE are single points on those. optB88-vdW is close kin to rev-vdW-DF2, so their agreement shows little. RPBE has no dispersion, and can leave a molecule unbound on those structures, which acts as a false barrier to its landing, so its kinetics means little for bulky precursors.", "network": "The steps were listed by rule: the loss of each ligand, the scissions of small fragments, chosen transfers of H and of ligands, and the ways to volatile products. A step outside that list may be faster. A metal complex or silane that any of our cycles doses is taken only in the pose in which it lands, even where a step makes it on the face. Some have a form that is lower by 0.2 to about 2 eV, so such a step can be far too slow. A larger ligand breaks down only by the one or two routes that a rough search with the learned potential PET-MAD found easiest, and takes H in one order. That choice matters: for one Ru precursor, adding other cycles' carbon fragments cut the growth 7 to 600 times, and the precursor's own deposition thousands of times.", "rates": "Harmonic transition-state theory, on the adsorbates' own modes less a saddle's lowest, with those under 50 cm⁻¹ raised to that, and ideal gases with their full entropy. There's no tunnelling, and equivalent paths count once. Diffusion and a molecule's landing in its adsorbed state are assumed to have no barrier. An atom joins or leaves a solid, with no barrier, as a bare adatom. On a flat face a lone one usually lies well above the solid, so the last ligand may leave more easily at a real step or island. A metal atom can also do so with one of the face's O, as at a kink, and in a further run with one halogen. Either can give etching, which may or may not be real. Where DFT's layers of a compound film's own elements, or of Al or Zn, gather into islands, atoms also pass straight between those and the solids, which can speed etching as well as growth, though a step's values are a lone adatom's. Other atoms first have to leave theirs.", "simulation": "Our own mean-field rate equations, with 15 sites a nm² and nothing fitted to measurements, ran from the clean face for up to 100 cycles. Residues can go on building up for thousands, so even a growth that isn't marked as still changing may later fall, or stop. By-products never return, one with a metal, Si or B but no C or H leaves no faster than its vapour pressure in that functional allows (where it isn't also a reactant, and the calculated solids and 100 Pa of O2 can make it up; RPBE's is often many powers of ten above the others', and can give false etching), and the face keeps its structure. In a cycle, residues stay on top and block the face, and a solid that their chemical potentials favour is only noted. The precursor was also run by itself, on the steps that all its cycles on this face share, and once more with its metal's carbides, nitrides, oxides and phosphides free to grow and one atomic layer of the film within reach. Any carbon of its own can also become graphite, with no barrier, in a third such run, and in no other. In those three its own O, and its N except on a nitride, are crowded as its other fragments are. No other solid has a surface of its own, so the model can miss the growth of an oxide that ends a real window. The cycles ended sooner only where they repeated exactly, or were very slow to integrate. Any others are marked as still changing if their deposit varied by over 5% plus 0.005 atoms a nm² in the last 30, unless they swing. A swing's mean can depend on the time steps. Bare foreign adatoms that are under 1e-20 a site name no solid, unless the face also holds islands of them, or bare carbon chains.", "crowding": "A fragment's binding weakens as in DFT's layers of it, or of one with the same two or more atoms other than H, and steeply beyond the densest, which a small cell can make too sharp for a large ligand. Any other, and NH3, is raised by the layer's spreading pressure times its van der Waals footprint, and if it's volatile by at most its binding. Any attraction in DFT's layers is left out, unless single atoms gather into islands. A gas with a calculated vapour pressure counts as volatile above 1e-4 Pa, a sharp switch that can itself start or stop the growth. Only this cycle's own layers lend their curves, so another cycle on this face may crowd the same fragment differently. A molecule that may lie on top of the layer takes almost no room, so one that evaporates slowly can pile up past a layer. A metal complex's saddle is raised as its reactants are, and any other by the mean of its two sides. There are no hydrogen bonds between unlike species, so NH3 and H2O are hindered too much. In 5678 of our rev-vdW-DF2 calculations of a fragment or a saddle in a layer of another, made after this rule was chosen, the mean rise was 0.52 eV, and 0.80 eV by this rule, whose mean error was 0.50 eV (77% of the rises' mean size). 40% of those layers were of O, CO, Cl or F, and 75% on pure metals. A full layer can jam, since a step's products need their whole size in it, which can give a false lack of growth. Growth can be very sensitive to those sizes: making one residue 7% smaller cut one cycle's a hundredfold, and giving fragments that differ only in H their own sizes, in place of one, moved some onsets by over 200 K, in several functionals alike. The model also assumes that H crowds only H, that bare metal atoms crowd only each other, that a co-reactant's own O, N, halogen, Si, B, Al or Zn species crowd only each other (but for O beside a halide or oxide precursor), and that all the rest crowd each other. In DFT's layers those groups do crowd each other. The assumption stands in for a real layer's defects and for reactions on top of it, so the groups' amounts can add up to more than a real face holds. One further run has a single group. Where a layer was calculated in two cells, and its lone fragment binds more strongly in the wider one than in the narrower, that gain is left out, as is any smaller repulsion."}, "checks_against_measurements": ["This model missed our pass mark against published processes (70% of each outcome right, and temperatures within 50 K, better than guessing their median and 75% in order). So did an earlier version, whose cases guided its changes. It ran at its own doses, on flat faces, and is fitted to no case, but wasn't built blind to any. Growth counted, self-limited or not, at any temperature that the paper tried, unless one foreign solid stayed favoured. The figures are rev-vdW-DF2's. Its new cases are too few for a pass. Of 6 processes that grew the metal, it grew it in 3, but all of those are just old cases with one more dose. In 6 that grew an oxide or a nitride, it grew no metal, but nothing else either. For 7 precursors, its temperatures of decomposition were a mean 219 K from the published ones (42% of the absolute temperature; +162 K with its sign), or 120 K (23%; +40 K) if their carbon can become graphite, against 85 K for guessing their median. Many of the published ones are only upper bounds, and one is disputed. On the old cases, which are no test of the changes, it grew the metal in 19 of the 24 that did (RPBE in 4, and rev-vdW-DF2 in 2 if every adsorbate crowds every other), and wrongly in 3 of the 11 that didn't. It was off by 78 K (16%; +58 K) in 18 lowest reported temperatures of growth, against 47 K for guessing, and by 267 K (50%; +255 K) in 8 of decomposition, or 126 K (24%; +37 K) with graphite, against 86 K. Temperatures outside 50 to 650 °C count as those ends, and without graphite 9 of the 15 precursors didn't decompose below 650 °C. Most of the processes that grew the metal burn the ligands of Ru, Rh or Ir, and none confirms the model's growth from a chloride, or of a silicide or an aluminide.", "The model also missed our pass mark on published processes for Co, Cu, Ni, Pt, W and four nitrides, with no silicide or aluminide among them. They were listed beforehand, but the model was then changed after runs on closely related cycles, and a few weren't calculated. In rev-vdW-DF2 it grew the metal in 13 of 15 that did (7 if every adsorbate crowds every other, and 4 in RPBE), though two of those were only a Cu precursor's own decomposition. The count stayed at 13 until more of nitrogen's steps were added, which made it 14, but that came after these results had been seen, so the gain is no test. It grew the metal in just 2 of 12 more that had been set aside as poorer tests. It grew a conducting nitride in 2 of 10 that did, and only from 450 °C. Of 28 that gave an oxide, another nitride or nothing, it wrongly grew the conductor in 11 (4 with that crowding), and nothing in 14. With O₂ or O₃ as the only co-reactant, all 12 processes of Co, Cu, Ni and W really gave oxides, but it gave the metal in 7. It was off by a mean 122 K (23% of the absolute temperature; +89 K with its sign) in 11 lowest reported temperatures of growth, most of all on the nitrides, against 79 K for guessing their median. In 11 temperatures of decomposition, many only bounds and none on Cu or Ni, it was off by 264 K (51%; +264 K), or 135 K (26%; +84 K) with graphite, against 66 K. Those figures count as 650 °C the 2 that didn't grow below that, and the 7 that didn't decompose (1 with graphite).", "Against the tabulated enthalpies of 26 whole reactions of 12 precursors (halides, carbonyls and RuO₄), for each molecule of precursor, the mean absolute error was 1.57 eV (47% of the mean size) in rev-vdW-DF2, 1.59 (47%) in r²SCAN+rVV10, 1.94 (57%) in optB88-vdW and 1.76 (52%) in RPBE. Every one was too far uphill in every method, so the methods' spread doesn't show this error. VASP repeated three of them in all but RPBE, and was a further 0.05 to 0.36 eV uphill (2% to 13% of the error). In rev-vdW-DF2, 93 differences between them of over 0.3 eV (5.1 on average) were 15% off, and 95% had the right sign. So rev-vdW-DF2 missed our pass mark (0.5 eV and 15%). For 3 that burn two precursors' ligands, the mean absolute error was 5.53 eV (8.9% of the mean size) in rev-vdW-DF2, 4.46 (7.1%) in r²SCAN+rVV10, 5.67 (9.1%) in optB88-vdW and 4.88 (7.8%) in RPBE. So rev-vdW-DF2 missed our pass mark (the same).", "Against 15 barriers of small molecules on Ru, Rh, Ir and NiAl, derived from measurements (three are those of functionals that match molecular beams, one of them RPBE), the mean absolute error was 0.41 eV (46% of the mean size) in rev-vdW-DF2, 0.50 (55%) in r²SCAN+rVV10, 0.35 (39%) in optB88-vdW and 0.16 (18%) in RPBE. On average rev-vdW-DF2 put the 7 from the gas 0.56 eV (77%) too low, the 5 splittings on the surface 0.29 eV (31%) too low and the 3 recombinations 0.28 eV (22%) too high. In rev-vdW-DF2, 29 differences between them of over 0.2 eV (0.87 on average) were 58% off, and 86% had the right sign. So rev-vdW-DF2 missed our pass mark (0.2 eV and 25%, with differences under 50% off and 85% right in sign). RPBE met it. Trends between faces are barely tested. No measured case had a halogen, a precursor or a large ligand, or was on Mo or a silicide.", "Against 9 binding energies of H, O and small molecules on Ru, Rh and Ir, derived from measurements, the mean absolute error was 0.33 eV (29% of the mean size) in rev-vdW-DF2, 0.49 (43%) in r²SCAN+rVV10, 0.33 (29%) in optB88-vdW and 0.29 (25%) in RPBE. In rev-vdW-DF2, all of them were too strong. RPBE's error is mostly that of NH₃ and two alkanes, which it binds too weakly or not at all. In rev-vdW-DF2, 7 differences between them of over 0.2 eV (0.61 on average) were 25% off, and 100% had the right sign. So rev-vdW-DF2 missed our pass mark (0.2 eV and 25%, with differences under 50% off and 85% right in sign). Trends between faces are barely tested. No measured case had a halogen, a precursor or a large ligand, or was on Mo or a compound."], "this_network": {"fragments": 54, "steps": {"with a saddle": 95, "left out for want of a value": 1}, "layers": 12, "left_out": ["Mo(N(CH3)2)4* + H* → Mo(N(CH3)2)3* + HN(CH3)2*"]}, "how_steps_are_given": "Each functional's list is the reaction energy and the barrier (electronic, in eV), and log10 of the rate constant per second at 200, 300 and 400 °C. All are for the bare face, and count from reactants that lie apart, so crowding changes them. A rate is the constant times each reactant's coverage, and a landing's is for one site at its dose's pressure. The bonds and the prefactor are rev-vdW-DF2's, and the prefactor goes with the electronic barrier at 300 °C. The lists of fastest steps rank only scissions, chosen transfers and desorption, and not additions or most other reverse steps, which may be faster.", "cycle": {"simulation": "rev-vdW-DF2's at 400 °C", "outcome": "no growth of Mo, with solid MoC favoured", "route": "A closed route for one unit of film, which doesn't run at any useful rate. It's pieced together from the commonest steps in any of that simulation's cycles, with a preference for taking up a co-reactant and for ordinary by-products.", "net": {"reaction": "Mo(N(CH3)2)4(g) + 2 N2H4(g) → Mo(s) + 4 CH3NCH2(g) + 4 NH3(g)", "electronic energy, and free energy at 200, 300 and 400 °C with each gas at 1 bar, in eV": {"rev-vdW-DF2": [-0.57, -4.68, -5.46, -6.23], "r²SCAN+rVV10": [-0.37, -4.49, -5.26, -6.03], "optB88-vdW": [-0.4, -4.52, -5.29, -6.06], "RPBE": [-1.68, -5.8, -6.57, -7.34]}, "agreement": "The functionals agree on the sign at 300 °C, where they differ by up to 1.31 eV, or 23% of its mean size.", "by_other_methods": {"about": "Enthalpy at 298 K, partly from measurement. The gases and the solid's free atoms are in each method, in Gaussians, with rev-vdW-DF2's vibrations. The atoms condense by their elements' measured enthalpies of sublimation (CRC Handbook, 2000), and a compound forms from its elements in rev-vdW-DF2. It has no spin–orbit coupling, whose lowering of a heavy atom would put deposition further downhill. No rate or simulation uses it. Against the tabulated enthalpies of 12 reductions of gaseous halides and oxides by H₂, the mean absolute error was 0.46 eV (20% of the mean size) in ωB97M-V, 0.55 (23%) in ωB97M(2) and 0.35 (15%) in CCSD(T). So ωB97M-V missed our pass mark (0.5 eV and 15%). On the 26 reactions by which the slabs' methods were checked, the mean absolute error was 0.72 eV (21% of the mean size) in ωB97M-V, 0.85 (25%) in ωB97M(2) and 0.32 (9.4%) in CCSD(T). On the 3 that burn ligands, the mean absolute error was 1.68 eV (2.7% of the mean size) in ωB97M-V, 1.68 (2.7%) in ωB97M(2) and 0.32 (2.1%) in CCSD(T) (on the 1 that gave a value). No scored case had Rh or Ir.", "enthalpy_at_25_°C_eV": {"CCSD(T)": -1.97, "ωB97M-V": -1.99, "ωB97M(2)": -1.59}}}, "doses": [{"dose": "Mo(N(CH3)2)4", "sum": "Mo(N(CH3)2)4(g) → Mo(s) + 4 CH3NCH2(g) + 4 H*", "steps": [{"step": "Mo(N(CH3)2)4(g) → Mo(N(CH3)2)4*", "rev-vdW-DF2": [-3.58, 0.0, 3.7, 3.6, 3.6], "r²SCAN+rVV10": [-4.0, 0.0, 3.7, 3.6, 3.6], "optB88-vdW": [-3.58, 0.0, 3.7, 3.6, 3.6], "RPBE": [-0.41, 0.0, -1.1, -1.6, -2.0]}, {"step": "Mo(N(CH3)2)4* → Mo(N(CH3)2)3* + N(CH3)2*", "rev-vdW-DF2": [-3.11, 0.01, 12.4, 12.4, 12.5], "r²SCAN+rVV10": [-3.28, 0.02, 12.3, 12.4, 12.4], "optB88-vdW": [-3.07, 0.0, 12.5, 12.6, 12.6], "RPBE": [-3.34, 0.0, 12.9, 12.9, 12.8], "bonds_at_the_saddle": "Mo–N 2.57 Å", "log10_prefactor": 12.6}, {"step": "Mo(N(CH3)2)3* → Mo(N(CH3)2)2* + N(CH3)2*", "rev-vdW-DF2": [-0.51, 0.08, 12.1, 12.3, 12.3], "r²SCAN+rVV10": [-0.63, 0.09, 12.0, 12.1, 12.3], "optB88-vdW": [-0.45, 0.07, 12.2, 12.4, 12.4], "RPBE": [-0.52, 0.0, 13.0, 13.0, 13.0], "bonds_at_the_saddle": "Mo–N 2.74 Å", "log10_prefactor": 13.0}, {"step": "Mo(N(CH3)2)2* → Mo(CH3NCH2)(N(CH3)2)* + H*", "rev-vdW-DF2": [-0.17, 0.47, 9.4, 10.0, 10.5], "r²SCAN+rVV10": [-0.28, 0.49, 9.1, 9.8, 10.3], "optB88-vdW": [-0.06, 0.55, 8.6, 9.3, 9.9], "RPBE": [0.01, 0.57, 8.3, 9.1, 9.7], "bonds_at_the_saddle": "C–H 1.57 Å", "log10_prefactor": 14.1}, {"step": "Mo(CH3NCH2)(N(CH3)2)* → Mo(N(CH3)2)* + CH3NCH2*", "rev-vdW-DF2": [-0.05, 0.63, 6.5, 7.7, 8.6], "r²SCAN+rVV10": [-0.04, 0.69, 5.9, 7.2, 8.2], "optB88-vdW": [-0.08, 0.55, 7.3, 8.4, 9.2], "RPBE": [-0.04, 0.48, 8.2, 9.1, 9.8], "bonds_at_the_saddle": "Mo–N 2.76 Å", "log10_prefactor": 13.3}, {"step": "Mo(N(CH3)2)* → Mo(CH3NCH2)* + H*", "rev-vdW-DF2": [-0.02, 0.55, 8.1, 8.9, 9.5], "r²SCAN+rVV10": [-0.1, 0.54, 8.2, 9.0, 9.6], "optB88-vdW": [0.04, 0.63, 7.2, 8.2, 8.9], "RPBE": [0.2, 0.62, 7.4, 8.3, 9.0], "bonds_at_the_saddle": "C–H 1.56 Å", "log10_prefactor": 13.8}, {"step": "Mo(CH3NCH2)* → Mo* + CH3NCH2*", "rev-vdW-DF2": [-0.06, 0.65, 6.1, 7.4, 8.3], "r²SCAN+rVV10": [-0.03, 0.71, 5.5, 6.8, 7.8], "optB88-vdW": [-0.06, 0.61, 6.5, 7.7, 8.5], "RPBE": [0.01, 0.52, 7.5, 8.5, 9.2], "bonds_at_the_saddle": "Mo–N 2.76 Å", "log10_prefactor": 13.1}, {"step": "N(CH3)2* → CH3NCH2* + H*", "times": "2", "rev-vdW-DF2": [-0.3, 0.61, 7.2, 8.2, 8.8], "r²SCAN+rVV10": [-0.33, 0.66, 6.7, 7.7, 8.5], "optB88-vdW": [-0.26, 0.68, 6.5, 7.6, 8.4], "RPBE": [-0.24, 0.64, 6.9, 7.9, 8.6], "bonds_at_the_saddle": "C–H 1.55 Å", "log10_prefactor": 13.6}, {"step": "CH3NCH2* → CH3NCH2(g)", "times": "4", "rev-vdW-DF2": [2.32, 2.32, -6.8, -2.6, 0.3], "r²SCAN+rVV10": [2.57, 2.57, -9.5, -4.8, -1.5], "optB88-vdW": [2.28, 2.28, -6.5, -2.3, 0.6], "RPBE": [1.31, 1.31, 4.0, 6.3, 7.9], "log10_prefactor": 17.8}, {"step": "Mo* → Mo(s)", "reaction_energy_eV": {"rev-vdW-DF2": -0.21, "r²SCAN+rVV10": -0.24, "optB88-vdW": -0.19, "RPBE": -0.17}}]}, {"dose": "N2H4", "sum": "2 N2H4(g) + 4 H* → 4 NH3(g)", "steps": [{"step": "N2H4(g) → N2H4*", "times": "2", "rev-vdW-DF2": [-1.47, 0.0, 5.2, 5.1, 5.1], "r²SCAN+rVV10": [-1.61, 0.0, 5.2, 5.1, 5.1], "optB88-vdW": [-1.46, 0.0, 5.2, 5.1, 5.1], "RPBE": [-0.7, 0.0, 5.2, 5.1, 5.1]}, {"step": "N2H4* → 2 NH2*", "times": "2", "rev-vdW-DF2": [-2.86, 0.26, 11.2, 11.6, 11.9], "r²SCAN+rVV10": [-3.1, 0.33, 10.4, 11.0, 11.3], "optB88-vdW": [-2.92, 0.22, 11.6, 11.9, 12.2], "RPBE": [-2.84, 0.28, 11.0, 11.5, 11.8], "bonds_at_the_saddle": "N–N 1.74 Å", "log10_prefactor": 13.9}, {"step": "NH2* + NH* → NH3* + N*", "times": "4", "rev-vdW-DF2": [0.32, 0.81, 5.5, 6.8, 7.7], "r²SCAN+rVV10": [0.39, 0.92, 4.4, 5.9, 6.9], "optB88-vdW": [0.33, 0.83, 5.3, 6.6, 7.6], "RPBE": [0.14, 0.78, 5.8, 7.0, 7.9], "bonds_at_the_saddle": "N–H 1.21 Å, N–H 1.47 Å", "log10_prefactor": 13.9}, {"step": "NH3* → NH3(g)", "times": "4", "rev-vdW-DF2": [1.09, 1.09, 4.3, 6.1, 7.3], "r²SCAN+rVV10": [1.2, 1.2, 3.1, 5.1, 6.5], "optB88-vdW": [1.09, 1.09, 4.3, 6.1, 7.3], "RPBE": [0.68, 0.68, 8.6, 9.7, 10.4], "log10_prefactor": 15.7}, {"step": "H* + N* → NH*", "times": "4", "rev-vdW-DF2": [0.36, 1.14, 1.4, 3.5, 4.9], "r²SCAN+rVV10": [0.41, 1.21, 0.6, 2.8, 4.4], "optB88-vdW": [0.37, 1.21, 0.7, 2.8, 4.4], "RPBE": [0.4, 1.16, 1.2, 3.3, 4.8], "bonds_at_the_saddle": "N–H 1.36 Å", "log10_prefactor": 13.5}]}]}, "competing_reactions": {"fastest_steps_of_each_reactant_and_ligand": {"Mo(N(CH3)2)4*": [{"step": "Mo(N(CH3)2)4* → Mo(N(CH3)2)3* + N(CH3)2*", "values": "as above"}, {"step": "Mo(N(CH3)2)4* → Mo(CH3NCH2)(N(CH3)2)3* + H*", "rev-vdW-DF2": [-1.06, 0.31, 11.3, 11.5, 11.7], "r²SCAN+rVV10": [-1.22, 0.33, 11.1, 11.4, 11.5], "optB88-vdW": [-0.95, 0.33, 11.2, 11.4, 11.6], "RPBE": [-0.78, 0.28, 11.7, 11.8, 11.9], "bonds_at_the_saddle": "C–H 1.52 Å", "log10_prefactor": 14.3}, {"step": "Mo(N(CH3)2)4* → Mo(N(CH3)2)4(g)", "rev-vdW-DF2": [3.58, 3.58, -16.0, -9.5, -4.9], "r²SCAN+rVV10": [4.0, 4.0, -20.5, -13.2, -8.1], "optB88-vdW": [3.58, 3.58, -16.0, -9.5, -4.9], "RPBE": [0.41, 0.41, 13.0, 13.1, 13.1], "log10_prefactor": 22.0}], "N2H4*": [{"step": "N2H4* → 2 NH2*", "values": "as above"}, {"step": "N(CH3)2* + N2H4* → HN(CH3)2* + NH2NH*", "rev-vdW-DF2": [-0.54, 0.35, 10.1, 10.6, 10.9], "r²SCAN+rVV10": [-0.51, 0.41, 9.4, 10.0, 10.5], "optB88-vdW": [-0.57, 0.32, 10.4, 10.9, 11.2], "RPBE": [-0.8, 0.18, 11.9, 12.1, 12.2], "bonds_at_the_saddle": "N–H 1.20 Å, N–H 1.44 Å", "log10_prefactor": 13.6}, {"step": "N2H4* → NH2NH* + H*", "rev-vdW-DF2": [-1.15, 0.46, 9.6, 10.2, 10.6], "r²SCAN+rVV10": [-1.28, 0.47, 9.5, 10.1, 10.5], "optB88-vdW": [-1.17, 0.5, 9.2, 9.9, 10.3], "RPBE": [-1.06, 0.57, 8.4, 9.2, 9.7], "bonds_at_the_saddle": "N–H 1.32 Å", "log10_prefactor": 14.2}, {"step": "N2H4* → N2H4(g)", "rev-vdW-DF2": [1.47, 1.47, 1.8, 4.4, 6.2], "r²SCAN+rVV10": [1.61, 1.61, 0.4, 3.3, 5.2], "optB88-vdW": [1.46, 1.46, 2.0, 4.6, 6.3], "RPBE": [0.7, 0.7, 10.1, 11.2, 12.0], "log10_prefactor": 17.4}], "N(CH3)2*": [{"step": "N(CH3)2* + N2H4* → HN(CH3)2* + NH2NH*", "values": "as above"}, {"step": "N(CH3)2* → CH3NCH2* + H*", "values": "as above"}]}, "the_precursor_alone": {"about": "One dose and purge of the precursor on the clean face at 400 °C, in rev-vdW-DF2's simulation.", "gases_given_off_less_taken_up_per_nm2": {"H2(g)": 17, "N2(g)": 2.8, "Mo(N(CH3)2)4(g)": -1.5, "CH3NCH2(g)": 0.35}, "left_on_each_nm2": {"C2*": 5.7, "Mo*": 0.97, "N*": 0.13, "C*": 0.051}, "one_of_its_routes": "Mo(N(CH3)2)4(g) → Mo(s) + 12 H2(g) + 2 N2(g) + 4 C2*", "steps": [{"step": "Mo(N(CH3)2)4(g) → Mo(N(CH3)2)4*", "values": "as above"}, {"step": "Mo(N(CH3)2)4* → Mo(N(CH3)2)3* + N(CH3)2*", "values": "as above"}, {"step": "Mo(N(CH3)2)3* → Mo(N(CH3)2)2* + N(CH3)2*", "values": "as above"}, {"step": "Mo(N(CH3)2)2* → Mo(CH3NCH2)(N(CH3)2)* + H*", "values": "as above"}, {"step": "Mo(CH3NCH2)(N(CH3)2)* → Mo(N(CH3)2)* + CH3NCH2*", "values": "as above"}, {"step": "Mo(N(CH3)2)* → Mo(CH3NCH2)* + H*", "values": "as above"}, {"step": "Mo(CH3NCH2)* → Mo* + CH3NCH2*", "values": "as above"}, {"step": "N(CH3)2* → CH3NCH2* + H*", "times": "2", "values": "as above"}, {"step": "CH3NCH2* → CH3NCH* + H*", "times": "4", "rev-vdW-DF2": [-0.12, 0.51, 9.1, 9.9, 10.4], "r²SCAN+rVV10": [-0.21, 0.52, 9.0, 9.8, 10.3], "optB88-vdW": [-0.04, 0.55, 8.7, 9.5, 10.1], "RPBE": [0.03, 0.49, 9.3, 10.1, 10.5], "bonds_at_the_saddle": "C–H 1.62 Å", "log10_prefactor": 14.3}, {"step": "CH3NCH* → CH3NC* + H*", "times": "4", "rev-vdW-DF2": [-0.39, 0.32, 10.4, 10.8, 11.1], "r²SCAN+rVV10": [-0.42, 0.34, 10.2, 10.7, 11.0], "optB88-vdW": [-0.38, 0.37, 9.9, 10.4, 10.8], "RPBE": [-0.42, 0.34, 10.2, 10.7, 11.0], "bonds_at_the_saddle": "C–H 1.44 Å", "log10_prefactor": 13.7}, {"step": "CH3NC* → CH2NC* + H*", "times": "4", "rev-vdW-DF2": [-0.07, 0.69, 6.4, 7.5, 8.2], "r²SCAN+rVV10": [-0.15, 0.68, 6.6, 7.6, 8.3], "optB88-vdW": [-0.03, 0.78, 5.5, 6.7, 7.6], "RPBE": [0.06, 0.85, 4.8, 6.1, 7.1], "bonds_at_the_saddle": "C–H 1.49 Å", "log10_prefactor": 13.6}, {"step": "CH2NC* → CHNC* + H*", "times": "4", "rev-vdW-DF2": [-0.32, 0.39, 10.1, 10.6, 10.9], "r²SCAN+rVV10": [-0.38, 0.38, 10.1, 10.6, 11.0], "optB88-vdW": [-0.3, 0.44, 9.6, 10.1, 10.6], "RPBE": [-0.4, 0.35, 10.5, 10.9, 11.2], "bonds_at_the_saddle": "C–H 1.51 Å", "log10_prefactor": 14.0}, {"step": "CHNC* → CN* + CH*", "times": "4", "rev-vdW-DF2": [-0.98, 0.66, 6.6, 7.7, 8.6], "r²SCAN+rVV10": [-1.08, 0.63, 6.9, 8.0, 8.8], "optB88-vdW": [-0.92, 0.7, 6.1, 7.3, 8.2], "RPBE": [-0.73, 0.83, 4.8, 6.2, 7.3], "bonds_at_the_saddle": "N–C 1.79 Å", "log10_prefactor": 13.5}, {"step": "CN* → C* + N*", "times": "4", "rev-vdW-DF2": [-0.18, 0.78, 5.0, 6.4, 7.4], "r²SCAN+rVV10": [-0.16, 0.86, 4.1, 5.7, 6.8], "optB88-vdW": [-0.2, 0.79, 5.0, 6.4, 7.4], "RPBE": [-0.17, 0.79, 4.9, 6.3, 7.3], "bonds_at_the_saddle": "C–N 1.98 Å", "log10_prefactor": 13.3}, {"step": "CH* → C* + H*", "times": "4", "rev-vdW-DF2": [0.03, 0.78, 6.3, 7.5, 8.4], "r²SCAN+rVV10": [-0.04, 0.78, 6.2, 7.5, 8.4], "optB88-vdW": [0.02, 0.84, 5.6, 7.0, 7.9], "RPBE": [0.0, 0.78, 6.3, 7.5, 8.4], "bonds_at_the_saddle": "C–H 1.49 Å", "log10_prefactor": 14.4}, {"step": "2 C* → C2*", "times": "4", "rev-vdW-DF2": [-0.78, 1.27, -0.8, 1.6, 3.3], "r²SCAN+rVV10": [-0.82, 1.28, -0.8, 1.6, 3.2], "optB88-vdW": [-0.76, 1.18, 0.2, 2.4, 4.0], "RPBE": [-0.76, 1.16, 0.5, 2.6, 4.2], "bonds_at_the_saddle": "C–C 3.21 Å", "log10_prefactor": 12.8}, {"step": "2 H* → H2*", "times": "12", "rev-vdW-DF2": [0.9, 1.0, 2.9, 4.7, 6.0], "r²SCAN+rVV10": [1.05, 1.12, 1.6, 3.7, 5.1], "optB88-vdW": [0.91, 1.03, 2.6, 4.5, 5.8], "RPBE": [0.9, 1.0, 2.9, 4.7, 6.0], "bonds_at_the_saddle": "H–H 1.21 Å", "log10_prefactor": 13.5}, {"step": "H2* → H2(g)", "times": "12", "rev-vdW-DF2": [0.22, 0.22, 12.4, 12.7, 12.9], "r²SCAN+rVV10": [0.3, 0.3, 11.6, 12.0, 12.3], "optB88-vdW": [0.19, 0.19, 12.8, 13.0, 13.1], "RPBE": [0.03, 0.03, 13.0, 13.1, 13.1], "log10_prefactor": 14.7}, {"step": "2 N* → N2*", "times": "2", "rev-vdW-DF2": [1.75, 1.91, -6.9, -3.4, -0.9], "r²SCAN+rVV10": [1.78, 1.98, -7.8, -4.1, -1.5], "optB88-vdW": [1.78, 1.94, -7.2, -3.7, -1.1], "RPBE": [1.71, 1.89, -6.8, -3.3, -0.8], "bonds_at_the_saddle": "N–N 1.68 Å", "log10_prefactor": 13.3}, {"step": "N2* → N2(g)", "times": "2", "rev-vdW-DF2": [1.41, 1.41, 1.6, 4.1, 5.9], "r²SCAN+rVV10": [1.54, 1.54, 0.1, 2.9, 4.9], "optB88-vdW": [1.26, 1.26, 3.2, 5.4, 7.0], "RPBE": [0.43, 0.43, 12.0, 12.7, 13.1], "log10_prefactor": 16.5}, {"step": "Mo* → Mo(s)", "values": "as above"}]}, "by_thermodynamics": {"about": "Each reactant's most favourable overall reaction by itself or with the film, whatever its rate, among the calculated solids and this network's gases, by rev-vdW-DF2's free energy at 300 °C.", "Mo(N(CH3)2)4": {"reaction": "23 Mo(s) + Mo(N(CH3)2)4(g) → 8 Mo2C(s) + 4 Mo2N(s) + 12 H2(g)", "electronic energy, and free energy at 200, 300 and 400 °C with each gas at 1 bar, in eV": {"rev-vdW-DF2": [-6.61, -15.47, -16.73, -18.03], "r²SCAN+rVV10": [-4.98, -13.84, -15.09, -16.4], "optB88-vdW": [-6.14, -14.99, -16.25, -17.55], "RPBE": [-2.38, -11.24, -12.49, -13.79]}, "agreement": "The functionals agree on the sign at 300 °C, where they differ by up to 4.24 eV, or 28% of its mean size."}, "N2H4": {"reaction": "4 Mo(s) + N2H4(g) → 2 Mo2N(s) + 2 H2(g)", "electronic energy, and free energy at 200, 300 and 400 °C with each gas at 1 bar, in eV": {"rev-vdW-DF2": [-2.49, -3.43, -3.52, -3.62], "r²SCAN+rVV10": [-2.29, -3.23, -3.32, -3.42], "optB88-vdW": [-2.59, -3.53, -3.63, -3.73], "RPBE": [-1.28, -2.22, -2.32, -2.42]}, "agreement": "The functionals agree on the sign at 300 °C, where they differ by up to 1.31 eV, or 41% of its mean size."}}, "decomposition_in_the_gas": {"method": "Single points in Gaussian bases in our DFT code, on PBE0-D3(BJ) structures, for the single steps that a search with the learned potential OrbMol-v2 found likeliest. Saddles have transition-state theory's rates, and bonds that break without one a ceiling, from rejoining at every collision. The rates are for 10 Pa of the vapour in 100 Pa of N2, and are forward ones alone, so less is lost where the products rejoin. Surfaces, chains and routes of several steps aren't counted, and can be far faster. Against 5 measured rates of silanes' and aluminium alkyls' eliminations at high pressure, the rates were off by a mean factor of 18.1 in ωB97M-V, 19.8 in PBE0-D3(BJ) and 86.0 in r²SCAN-D4. As free-energy barriers, in ωB97M-V, 8 differences between them of over 0.2 eV (0.68 on average) were 29% off, and 100% had the right sign. So ωB97M-V missed our pass mark (tenfold, with differences under 50% off and 85% right in sign). No transition metal's rate was checked, nor the slowing at low pressure. These rates aren't in the simulation.", "Mo(N(CH3)2)4": {"fastest_at_400_°C": "Mo(N(CH3)2)4 → Mo(N(CH3)2)3(CH3N) + CH3", "log10 of a ceiling on the calculated channels' forward rate per second at 200, 300 and 400 °C": {"ωB97M-V": [-1.0, 2.5, 5.1], "PBE0-D3(BJ)": [0.7, 4.1, 6.2], "r²SCAN-D4": [4.8, 6.6, 6.8], "ωB97M(2)": [0.7, 4.1, 6.2]}}, "N2H4": {"fastest_at_400_°C": "N2H4 → 2 NH2", "doubts": ["The total lacks N2H4 → NHNH + H2, which has no rate but may be faster."], "log10 of a ceiling on the calculated channels' forward rate per second at 200, 300 and 400 °C": {"ωB97M-V": [-16.7, -11.6, -8.0], "PBE0-D3(BJ)": [-16.1, -11.1, -7.6], "r²SCAN-D4": [-13.5, -9.0, -5.9], "ωB97M(2)": [-16.8, -11.7, -8.1], "CCSD(T)": [-15.6, -10.7, -7.3]}}}}, "simulated_growth": {"about": "Simulated every 25 °C. Growth is the metal's atoms a nm² in the last cycle, and counts from 0.15. It's unlimited, as in chemical vapour deposition, if it's over 30 or if a dose of the precursor by itself still deposits over a quarter as much after 200 to 1,900 s of it, on the shared steps, which lack any traps or routes that this cycle's add. That deposit may then still be changing, by tenfold or more. What one reactant deposits otherwise is named at about that share, and etching is a net loss of the metal. Such rates assume an endless supply of gas. Self-limited growth needn't be saturated, since the cycle may clear the residues that stop a reactant by itself. A window is where growth is self-limited, the metal's share of the deposit is within 9 at.% of the film's, the precursor doesn't go on depositing with its residues, and no foreign solid is named. One is named only if it's favoured at the end of every dose (in unlimited growth, of the precursor's), among the elements and the incomplete set of compounds, nearly all binary, that were calculated. The face also has to hold over one atom a nm² of each of its foreign elements, even if only in whole ligands, so a solid may be favoured within a window too. Of several, the one that gains most for each of its atoms is named, though another may be more stable. All four functionals put every checked deposition from a halide, a carbonyl or RuO4 too far uphill, by about half of its enthalpy's mean size, so a lack of growth, or etching, may be false even where they agree.", "doubt": "The precursor's carbon has no sink in the model's main runs, so any that stays shuts the face, and limits the growth by assumption. A lack of deposition by the precursor alone, or a window's upper end, is therefore no sign that it's stable. In the other limit, if its carbon can also become graphite with no barrier, which may be too easy, the precursor alone first goes on depositing at 225 °C in rev-vdW-DF2. Only bare C atoms and chains become graphite, so any other fragments can jam the face, and delay that by over 100 K. Near or below the simulated amounts of N*, DFT's layers rebuild the face or react, so their saturation is unsure, and a real face may go on reacting.", "rev-vdW-DF2": {"outcomes": {"50 to 250 °C": "no growth of Mo, with solid C favoured", "275 to 450 °C": "no growth of Mo, with solid MoC favoured", "475 to 650 °C": "no growth of Mo, with solid Mo2C favoured"}, "°C": [100, 150, 200, 250, 300, 350, 400], "Mo in a cycle": [0, 0, 0, 0.0058, 0, 0, 0], "Mo from the precursor alone, with no sink for its carbon": [0, 0, 0.0052, 0.016, 0.0051, 0, 0], "Mo from the precursor alone, if its residues can form solids, and its carbon graphite, with no barrier": [0.013, 0.007, 0.056, 0.54, 3.3, 11, 14], "C left in broken ligands by its first dose": [9.5, 8.7, 7.9, 7.2, 7.8, 10, 11], "at_400_°C_where_the_cycles_give_no_growth": {"left_on_each_nm2": {"N*": 6.9, "C2*": 5.8, "Mo*": 0.97}, "most_limiting_step": "CH3NCH2* → CH3NCH2(g), in the dose and purge of Mo(N(CH3)2)4. Its barrier on the bare face is 2.32 eV. Made ten times faster both ways, it raises the growth a few cycles later from 0.0049 to 0.013, the most of 40 tried that pile up no residue. Over the last 20 of 200 more cycles the mean growth is 0.013 with that haste, and 0.0049 without."}}, "r²SCAN+rVV10": {"outcomes": {"50 to 250 °C": "no growth of Mo, with solid C favoured", "275 to 525 °C": "no growth of Mo, with solid MoC favoured", "550 to 650 °C": "no growth of Mo, with solid Mo2C favoured"}, "°C": [100, 150, 200, 250, 300, 350, 400], "Mo in a cycle": [0, 0, 0, 0.0091, 0, 0, 0], "Mo from the precursor alone, with no sink for its carbon": [0, 0, 0, 0, 0.0067, 0, 0], "Mo from the precursor alone, if its residues can form solids, and its carbon graphite, with no barrier": [0.023, 0.0077, 0.015, 0.21, 1.6, 6.7, 12], "C left in broken ligands by its first dose": [8.6, 8.6, 8.4, 7.8, 8.0, 9.1, 11], "at_400_°C_where_the_cycles_give_no_growth": {"left_on_each_nm2": {"N*": 8.2, "C2*": 5.8, "Mo*": 0.56}, "most_limiting_step": "Mo(N(CH3)2)4* → Mo(N(CH3)2)3* + N(CH3)2*, in the dose and purge of Mo(N(CH3)2)4. Its barrier on the bare face is 0.02 eV. Made ten times faster both ways, it raises the growth a few cycles later from 0.002 to 0.0059, the most of 36 tried that pile up no residue. Over the last 20 of 200 more cycles the mean growth is 0.0056 with that haste, and 0.002 without."}}, "optB88-vdW": {"outcomes": {"50 to 250 °C": "no growth of Mo, with solid C favoured", "275 to 450 °C": "no growth of Mo, with solid MoC favoured", "475 to 625 °C": "no growth of Mo, with solid Mo2C favoured", "650 °C": "self-limited growth, with solid Mo2C favoured"}, "°C": [100, 150, 200, 250, 300, 350, 400], "Mo in a cycle": [0, 0, 0, 0.0095, 0, 0.0065, 0.018], "Mo from the precursor alone, with no sink for its carbon": [0, 0, 0, 0.028, 0.012, 0, 0], "Mo from the precursor alone, if its residues can form solids, and its carbon graphite, with no barrier": [0.049, 0.044, 0.053, 0.33, 1.7, 9.3, 42], "C left in broken ligands by its first dose": [9.7, 9.0, 8.7, 7.3, 7.7, 9.5, 11], "at_400_°C_where_the_cycles_give_no_growth": {"left_on_each_nm2": {"N*": 7.5, "C2*": 5.8, "Mo*": 1.2}, "most_limiting_step": "CH3NCH2* → CH3NCH2(g), in the dose and purge of Mo(N(CH3)2)4. Its barrier on the bare face is 2.28 eV. Made ten times faster both ways, it raises the growth a few cycles later from 0.018 to 0.054, the most of 42 tried that pile up no residue. Over the last 20 of 200 more cycles the mean growth is 0.054 with that haste, and 0.018 without."}}, "RPBE": {"outcomes": {"50 to 550 °C": "no growth of Mo, with solid Mo2C favoured", "575 to 650 °C": "no growth of Mo"}, "°C": [100, 150, 200, 250, 300, 350, 400], "Mo in a cycle": [0, 0, 0, 0, 0, 0, 0], "Mo from the precursor alone, with no sink for its carbon": [0, 0, 0, 0, 0, 0, 0], "Mo from the precursor alone, if its residues can form solids, and its carbon graphite, with no barrier": [0, 0, 0, 0, 0, 0, 0], "C left in broken ligands by its first dose": [3.7, 2.8, 2.1, 1.5, 1.1, 0.78, 0.59], "at_400_°C_where_the_cycles_give_no_growth": {"left_on_each_nm2": {"N*": 4.0, "C2*": 2.6, "Mo*": 1.9, "C*": 0.31}, "most_limiting_step": "The face is still slowly filling with C, of which the doses remove less than they bring."}}, "rev-vdW-DF2, if every adsorbate crowds every other": {"50 °C": "no growth of Mo, with solid MoN favoured", "75 to 150 °C": "no growth of Mo, with solid C favoured", "175 °C": "no growth of Mo, with solid C favoured; the precursor by itself deposits more if its residues can form MoC", "200 to 425 °C": "no growth of Mo, with solid MoC favoured; the precursor by itself deposits more if its residues can form MoC", "450 to 550 °C": "self-limited growth, with solid MoC favoured; the precursor by itself deposits more if its residues can form MoC", "575 to 650 °C": "self-limited growth, with solid Mo2C favoured; the precursor by itself deposits more if its residues can form MoC"}}, "one_simulated_cycle": {"about": "Cycle 11 of rev-vdW-DF2's simulation at 400 °C, on each nm². Only the largest amounts are given.", "doses": [{"dose": "Mo(N(CH3)2)4", "gases_given_off_less_taken_up": {"N2(g)": 0.13, "CH3NCH2(g)": 0.018, "H2(g)": 0.013}, "left_after_its_purge": {"N*": 6.7, "C2*": 5.8, "Mo*": 0.97}}, {"dose": "N2H4", "gases_given_off_less_taken_up": {"H2(g)": 19000, "N2H4(g)": -9500, "N2(g)": 9500}, "left_after_its_purge": {"N*": 6.9, "C2*": 5.8, "Mo*": 0.97}}]}, "simulated_window_up_to_400_°C": {"rev-vdW-DF2": "none", "r²SCAN+rVV10": "none", "optB88-vdW": "none", "RPBE": "none", "agreement": "No functional has one.", "rev-vdW-DF2, if every adsorbate crowds every other": "none", "rev-vdW-DF2, if the steps whose tops weren't found have no barrier": "none"}}